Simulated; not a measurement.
{"formula": "Ga2NpCl6", "space_group": "P4_2/mnm", "property": "magnetic ground state among collinear orders", "method": {"name": "r²SCAN+U (U = 1 eV on Np)", "program": "dft", "known_error": "Our tests don't give its error for the magnetic order of a compound of Np or Pu, and it can choose the wrong order, or give one to a crystal that really has none."}, "notes": ["The moments are spins alone, and a site's is that within a sphere whose radius is about 0.4 of its atom's shortest bond.", "The values with spin–orbit coupling rest on a further run, with no atom moved and the spins started along c. All the others leave it out. A small change in an actinide's spin doesn't show that the coupling matters little.", "The moments on neptunium are the spins alone, without the orbital moment, which opposes the spin and is usually as large or larger. The real moments on neptunium, and their order, may be quite different, or they may vanish."], "caution": "Some of these results are doubtful; see the notes after them.", "values": {"magnetic_order": "antiferromagnetic", "kind_of_order_is_decided_in_this_method": false, "net_moment_μB_per_formula_unit": 0.0, "site_moments_μB": {"Np": [2.89, -2.89]}, "with_spin_orbit": {"sizes_of_spin_moments_μB": {"Np": 2.74}}, "without_it_on_the_same_k_points": {"sizes_of_spin_moments_μB": {"Np": 2.89}}, "list_of_orders": [{"order": "the ground state's order (spins opposed in all of the Np–Np pairs at 6.79 Å and half at 7.96 Å)", "energy_meV_per_magnetic_atom": -0.3}, {"order": "spins opposed in half of the Np–Np pairs at 6.79 Å and half at 7.96 Å", "energy_meV_per_magnetic_atom": -0.2}, {"order": "parallel spins", "energy_meV_per_magnetic_atom": 0}, {"order": "spins opposed in none of the Np–Np pairs at 6.79 Å and half at 7.96 Å", "energy_meV_per_magnetic_atom": 0.0}]}, "structure": {"cell": {"a": 6.79, "c": 12.692}, "sites": [["Ga", "4e", 0, 0, 0.3315], ["Np", "2a", 0, 0, 0], ["Cl", "4f", 0.2708, 0.2708, 0], ["Cl", "8j", 0.3148, 0.3148, 0.3467]], "relaxed_in": "r²SCAN+U (U = 1 eV on Np)", "starting_structure": "a calculated one from the Alexandria database"}, "ground_state": {"method": "r²SCAN+U", "program": "dft", "energy_above_hull_meV_per_atom": 210}, "notes_on_the_results": {"notes": ["By their coarse meshes of k-points, the list's energies can be several meV off.", "The lowest orders that were compared lie within 1 meV per magnetic atom of each other, so in this method the crystal would order only below about 10 K, if at all, unless other pairs of spins couple more strongly.", "The magnetic order is undecided, since the lowest states are too close to rank with confidence. One of them has a net moment of 3.0 μB per formula unit, and the values are for another. Spins are opposed in all of the Np–Np pairs at 6.79 Å and in half at 7.96 Å. The spins form alternating (110) layers, 4.8 Å apart. With its spins parallel, the net moment is 3.00 μB per formula unit, which counts the spin outside the spheres too.", "This is the lowest state found from six collinear starts. The list's distances and energies, per Np, are from rougher runs with fewer k-points, on the structure relaxed from parallel spins. With the full k-points, and relaxed only where that promised a gain, this state lies 0.3 meV per Np below parallel spins. Relaxing this order promised next to no gain, so its structure is the one to which the parallel start relaxed. The gap depends on the order: in r²SCAN+U and on the same k-points, another state, with a net moment of 3.0 μB per formula unit, has a gap that is 0.15 eV narrower. The list leaves out further states, from +0.1 up.", "The electrons with a U may settle in several states, and this is the lowest that a search found in this cell."]}}